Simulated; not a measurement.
{"formula": "Na5Pr4Ge4O16F", "space_group": "I-4", "property": "refractive index and optical absorption", "method": {"name": "r²SCAN by independent particles, moved to HSE06's gap, without excitons, local fields, phonons or spin–orbit coupling", "program": "our DFT code"}, "notes": ["The 4f electrons of Pr are held in the core, so every transition from or to them is missing, and the real crystal can absorb light below these onsets.", "The remaining notes are on the crystal's structure and ground state.", "Pr is calculated as trivalent, with its 4f electrons held in the core, so their moment and levels are left out. Its PAW file is pslibrary's, regenerated with an added f projector that was set by agreement with VASP.", "Pr's filled 4f level can really lie above the anions' bands, and narrow the gap greatly.", "The gap in r²SCAN is usually too narrow, unless a real 4f level lies inside it."], "structure": {"cell": {"a": 12.128, "c": 5.711}, "sites": [["Na", "2a", 0, 0, 0], ["Na", "8g", 0.0868, 0.3953, 0.4741], ["Pr", "8g", 0.116, 0.8177, 0.4743], ["Ge", "8g", 0.1018, 0.248, 0.9895], ["O", "8g", 0.0351, 0.2195, 0.7236], ["O", "8g", 0.0458, 0.1723, 0.2205], ["O", "8g", 0.1061, 0.3902, 0.0445], ["O", "8g", 0.2039, 0.7618, 0.0748], ["F", "2b", 0, 0, 0.5]], "relaxed_in": "r²SCAN", "starting_structure": "a calculated one from the Materials Project"}, "values": {"refractive_index_at_long_wavelengths": 1.76, "electronic_permittivity": 3.09, "refractive_index_at_589_nm": 1.78, "birefringence_at_long_wavelengths": 0.007, "birefringence_at_589_nm": 0.007, "abbe_number": 47, "onset_of_direct_absorption_at_1_per_μm_eV": 5.76, "onset_above_band_gap_eV": 0.18, "onset_of_direct_absorption_at_10_per_μm_eV": 6.56, "direct_absorption_at_589_nm_per_μm": 0, "efficiency_of_an_ideal_solar_cell_0.5_μm_thick_by_direct_absorption_percent": 0.0}, "ground_state": {"method": "r²SCAN", "program": "our DFT code", "energy_above_hull_meV_per_atom": 3, "magnetic_order_without_4f_moments": "none"}, "notes_on_the_results": {"notes": ["Every transition is moved up by 1.03 eV, which makes the least direct gap 5.57 eV, as in HSE06. That is also its band gap.", "The transition across r²SCAN's least direct gap, at Γ, is allowed: its Kane energy 2|p|²/m is 1.05 eV, as a mean over polarisations (0.00 across c and 3.1 along c).", "Some polarisation reaches 1 per μm at 5.59 eV, and at 5.84 eV all of them do, a spread of 0.25 eV. By axis, it is first reached at 5.84 eV across c and 5.59 eV along c.", "Up to 13 eV, the mean ε₂, smoothed, has peaks of 4.2 at 8.4 eV and 4.0 at 10.3 eV.", "The onsets share the error of HSE06's gap. In our tests on crystals other than halides to which it gave 4 to 6 eV, HSE06 missed 14 measured band gaps by 0.4 eV on average, nearly always too narrow, and 28 edges of absorption by as much, either way."], "on_the_method": {"known_error": "We have no test with 4f electrons held in the core, and in our tests on 54 other crystals with direct gaps over 1.2 eV, it missed the refractive index measured below the gap by 3% on average."}}, "run_times": {"this_property": ["Our DFT code, HSE06 single point with band energies (30 atoms, 24 k-points, bands at 1 k-point): 2.8 min on 16 vCPUs (AMD EPYC).", "Our DFT code, r²SCAN single point with independent-particle optics, 2 runs (30 atoms, 45 k-points): 68 s (1 k-point for the optics, 77 empty bands) and 14 min (110 empty bands) on 4 vCPUs (AMD EPYC).", "Together these used 1.8 vCPU-hours."]}}